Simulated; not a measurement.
{"formula": "WS2", "space_group": "P6_3/mmc", "property": "point defect", "of": {"defect": "interstitial S"}, "method": {"name": "r²SCAN+rVV10 supercell at one k-point, searched from several starting structures in PBEsol, corrected for its size, and set against HSE06's band edges, with the energies of the states that are stable or nearly so from a larger supercell of 114 atoms", "program": "VASP 6.6.1, with our DFT code for the band edges and the permittivity, and pydefect 0.10.1 for the correction", "known_error": "This sort of defect wasn't checked systematically, but donors' levels deeper than 0.1 eV were 0.4 eV from measured ones on average, and anion vacancies' 0.6 eV; formation energies were 0.5 eV off for Schottky and Frenkel pairs, nearly all in halides, and a like calculation of neutral oxygen vacancies was 0.8 eV off; those tests had no larger supercell."}, "notes": ["Charges from 0 to −2 were calculated, in a supercell of 54 atoms whose images lie 9.5 Å apart. There, at one mean-value k-point, away from Γ, VASP relaxed twelve defect structures with PBEsol, and then, with r²SCAN+rVV10, the best at each charge that the defect held. A relaxation stops, often at its first step in the second functional, once it is predicted to gain under 4 meV more in the first or 8 meV in the second, and that gain is counted. One that runs out of steps may have up to 50 meV left. The size correction (after Kumagai and Oba) uses a static permittivity of 5.4 to 13.3 by axis.", "Only the nearest neighbours are listed, so longer bonds may be left out.", "The remaining notes are on the crystal's structure and ground state.", "The gap in r²SCAN+rVV10 is typically 20 to 30% too narrow, by our tests."], "caution": "Some of these results are doubtful; see the notes after them.", "values": {"host_band_gap_eV": 1.58, "stable_charges": [0], "further_charges_may_be_stable": true, "transition_levels": [], "formation_energy_with_fermi_level_at_valence_band_top_eV": {"0": 3.26, "-1": 5.45, "-2": 6.8}, "formation_energy_with_fermi_level_in_mid_gap_eV": 3.26, "growth_for_these_energies": {"favours_the_defect": "most", "chemical_potentials_from_elements_at_0_K_eV": {"S": 0.0}, "in_equilibrium_with": ["elemental S"]}, "opposite_growth": {"chemical_potentials_from_elements_at_0_K_eV": {"S": -1.38}, "in_equilibrium_with": ["elemental W"], "adds_to_formation_energy_eV": 1.37}}, "structure": {"cell": {"a": 3.17, "c": 12.492}, "sites": [["W", "2c", "1/3", "2/3", 0.25], ["S", "4f", "1/3", "2/3", 0.6249]], "relaxed_in": "r²SCAN+rVV10", "starting_structure": "a measured one from the Crystallography Open Database"}, "ground_state": {"method": "r²SCAN+rVV10", "program": "our DFT code", "energy_above_hull_meV_per_atom": 0, "magnetic_order": "none"}, "notes_on_the_results": {"notes": ["Aligned by the mean electrostatic potential, HSE06's valence-band top lies 0.23 eV below r²SCAN+rVV10's, and its conduction-band bottom 0.20 eV above r²SCAN+rVV10's, whose gap is 1.15 eV with the supercell's settings. These values leave out spin–orbit coupling, which narrows the ground state's gap by 0.05 eV. Unless it is said below, a deep level stays put while those edges move, so its depth changes by that edge's shift.", "With r²SCAN+rVV10, VASP also relaxed the states that are stable or nearly so in a larger supercell, of 114 atoms whose images lie 13.8 Å apart, and corrected them likewise. That changed their energies by −0.02 eV at 0, +0.25 eV at −1 and +0.37 eV at −2. The results include those changes, while the structures and any other state's energy are the first cell's. Counting from the valence-band top, the first cell alone gave (0/−2) at 1.57 eV.", "The defect is neutral at every Fermi level, with no level in the gap. No negative state was found to be stable in the gap (though the crossing (0/−2) lies only 0.19 eV inside the conduction band).", "At a charge of 0, it has 1 S at 1.87 Å.", "At a charge of −2 it or the atoms near it can rearrange, but the best such structure that was found misses being stable by 0.38 eV where it comes nearest: it has 6 S at 2.50 to 2.56 Å.", "At a charge of 0 at least one starting structure didn't settle, or rearranged the whole cell, and is left out. No run was made at a positive charge, since the search stops where PBEsol shows no level of the defect's own for more holes, so such a state isn't ruled out."]}, "run_times": {"this_property": ["Our DFT code, r²SCAN single point, 2 runs (6 atoms): 5 s (98 k-points) and 5 s (432 k-points) on 4 vCPUs (AMD EPYC).", "Our DFT code, r²SCAN single point with band energies, 4 runs (6 atoms): from 4 s (98 k-points, bands at 7 k-points) to 5 s (98 k-points, bands at 21 k-points) on 4 vCPUs (AMD EPYC), summing to 18 s.", "Our DFT code, HSE06 single point with band energies (6 atoms, 243 k-points, bands at 4 k-points): 33 s on 16 vCPUs (AMD EPYC).", "Our DFT code, r²SCAN DFPT Γ-point phonons, permittivity and Born charges with their ground state (6 atoms, 243 k-points, 243-point k-mesh for the density and further k-points of its own for the field's response): 18 s on 16 vCPUs (AMD EPYC).", "pydefect, finite-size charge corrections, 13 runs: 2 to 4 s each on 4 vCPUs, summing to 37 s.", "Its runs, timed or not, include those on the perfect crystal, and any on an element, but not those behind its hull of competing phases."]}}